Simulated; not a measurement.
{"formula": "Sr2SeS", "space_group": "P4/mmm", "property": "surface energy and band edges", "of": {"face": "(0 0 1)", "terminations": ["SrSe, with SrS at 3.07 Å beneath it as cut", "SrS, with SrSe at 3.07 Å beneath it as cut"]}, "method": {"name": "r²SCAN+rVV10 on a slab, with HSE06 for the band edges that are marked so", "program": "dft", "known_error": "In our tests on ten faces, ionisation energies were on average 0.4 eV off in HSE06 and 0.8 in r²SCAN, and up to 1.1 and 1.7 too low (MgO), and seven faces' affinities 0.3 and 0.4 eV off on average, and up to 0.9 and 1.2; the surface energy is untested."}, "notes": ["The band edges are the crystal's own, and leave out the face's states in the gap, which either side may hold.", "The cut breaks 5.3 Sr–S (3.07 Å) and 5.3 Sr–Se (3.07 Å) bonds per nm², for the two new faces together.", "The slab's two sides differ, so its energy and stress are their means, and any pair of numbers is in the order of the terminations.", "The slab is bare and stoichiometric. A learned potential (PET-OMat) chose its cut and starting positions, from which r²SCAN+rVV10 relaxed it, with its middle held. A reconstruction may have been missed.", "The remaining notes are on the crystal's structure and ground state.", "The gap in r²SCAN+rVV10 is typically 20 to 30% too narrow, by our tests."], "caution": "The crystal's structure or ground state is in some doubt; see the notes after the results.", "structure": {"cell": {"a": 4.337, "c": 6.133}, "sites": [["Sr", "1a", 0, 0, 0], ["Sr", "1d", 0.5, 0.5, 0.5], ["Se", "1b", 0, 0, 0.5], ["S", "1c", 0.5, 0.5, 0]], "relaxed_in": "r²SCAN+rVV10", "starting_structure": "a calculated one from the Open Quantum Materials Database", "slab": {"atoms": 16, "thickness_A": 24.5, "surface_cell": {"a": 4.34, "b": 4.34, "gamma": 90.0}}}, "values": {"mean_surface_energy_J_per_m2": 0.53, "ionisation_energy_eV": [5.12, 4.56], "electron_affinity_eV": [2.43, 1.86], "ionisation_energy_hse06_eV": [5.42, 4.85], "electron_affinity_hse06_eV": [2.2, 1.63], "filled_surface_states_above_valence_top_eV": 0.18, "mean_tensile_surface_stress_averaged_over_directions_N_per_m": 0.8, "outer_atoms_move_out_from_slab_middle_A": [{"Sr": -0.11, "Se": 0.04}, {"S": -0.03, "Sr": -0.03}]}, "ground_state": {"method": "r²SCAN+rVV10", "program": "dft", "energy_above_hull_meV_per_atom": 14, "magnetic_order": "none"}, "notes_on_the_results": {"notes": ["The remaining notes are on the crystal's structure and ground state.", "Another structure of this formula, one from the Materials Project in space group R-3m, lies 8 meV per atom below the crystal."]}, "run_times": {"this_property": ["The learned potential PET-OMat, first guess at the structure, which DFT may not use (4 atoms): 14 s on 4 vCPUs (AMD EPYC).", "The learned potential PET-OMat, screening and relaxations of candidate slabs, 3 runs (at most 128 atoms): from 24 s (1 face) to 1.7 min (12 faces) on 16 vCPUs (AMD EPYC), summing to 2.7 min.", "r²SCAN+rVV10 relaxation in a fixed cell, 7 runs (cell with vacuum): from 6 s (16 atoms, 16 k-points, 4 steps) to 60 s (48 atoms, 6 k-points, 5 steps) on 16 vCPUs, summing to 2.7 min.", "r²SCAN+rVV10 relaxation in a fixed cell (12 atoms, 16 k-points, cell with vacuum, 4 steps): 27 s on 4 vCPUs (Intel Xeon).", "r²SCAN+rVV10 single point, 11 runs: from 7 s (4 atoms, 128 k-points) to 49 s (32 atoms, 4 k-points, cell with vacuum) on 4 vCPUs (Intel Xeon), summing to 4.7 min.", "r²SCAN+rVV10 single point, 5 runs (cell with vacuum): from 19 s (28 atoms, 16 k-points) to 43 s (48 atoms, 12 k-points) on 16 vCPUs (Intel Xeon), summing to 2.6 min.", "r²SCAN+rVV10 single point with band energies, 4 runs (cell with vacuum): from 14 s (16 atoms, 25 k-points, bands at 23 k-points) to 99 s (48 atoms, 12 k-points, bands at 16 k-points) on 16 vCPUs (Intel Xeon), summing to 3.6 min.", "r²SCAN+rVV10 single point with band energies, 2 runs (4 atoms, bands at 1 k-point): 7 s (72 k-points) and 7 s (64 k-points) on 4 vCPUs (Intel Xeon).", "HSE06 single point with band energies (4 atoms, 72 k-points, bands at 1 k-point): 11 s on 16 vCPUs (AMD EPYC).", "HSE06 single point, 4 runs (cell with vacuum): from 20 s (20 atoms, 4 k-points) to 1.9 min (32 atoms, 4 k-points) on 16 vCPUs (Intel Xeon), summing to 4.2 min.", "Together these used 4.6 vCPU-hours.", "These runs were for 4 cuts of its faces together."]}}